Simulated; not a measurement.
{"formula": "AlBS3", "space_group": "Cmc2_1", "property": "electric field gradients and quadrupole couplings", "method": {"name": "r²SCAN+rVV10", "program": "dft", "known_error": "In our tests on 74 crystals, 83 quadrupole couplings of various elements lay typically 10% from the measured ones, and within 25% four times in five, though small ones can be far off."}, "notes": ["The gradients are for atoms at rest. Vzz is the tensor's principal value of largest size. A coupling is the size of eQVzz/h, for the isotope's tabulated quadrupole moment Q (Stone, IAEA, INDC(NDS)-0833, 2021). A site's number counts its element's sites in the structure's order.", "The remaining notes are on the crystal's structure and ground state.", "The gap in r²SCAN+rVV10 is typically 20 to 30% too narrow, by our tests."], "caution": "Some of these results are doubtful; see the notes after them.", "structure": {"cell": {"a": 3.3, "b": 18.433, "c": 5.489}, "sites": [["Al", "4a", 0, 0.1697, 0], ["B", "4a", 0, 0.3781, 0.0597], ["S", "4a", 0, 0.0739, 0.6961], ["S", "4a", 0, 0.2833, 0.2223], ["S", "4a", 0, 0.388, 0.7194]], "relaxed_in": "r²SCAN+rVV10", "starting_structure": "a calculated one from the Alexandria database"}, "values": {"sites": {"Al": {"Vzz_1e21_V_per_m2": 1.17, "asymmetry": 0.22, "Vzz_axis": "towards a neighbouring S", "isotope": "27Al", "quadrupole_coupling_size_MHz": 4.16, "highest_NQR_line_MHz": 1.24}, "B": {"Vzz_1e21_V_per_m2": -0.41, "asymmetry": 0.5, "isotope": "11B", "quadrupole_coupling_size_MHz": 0.398, "highest_NQR_line_MHz": 0.207}, "S1": {"Vzz_1e21_V_per_m2": 12.1, "asymmetry": 0.86, "isotope": "33S", "quadrupole_coupling_size_MHz": 20.3, "highest_NQR_line_MHz": 11.3}, "S2": {"Vzz_1e21_V_per_m2": -7.72, "asymmetry": 0.94, "isotope": "33S", "quadrupole_coupling_size_MHz": 12.9, "highest_NQR_line_MHz": 7.37}, "S3": {"Vzz_1e21_V_per_m2": 10.7, "asymmetry": 0.41, "isotope": "33S", "quadrupole_coupling_size_MHz": 17.9, "highest_NQR_line_MHz": 9.18}}}, "ground_state": {"method": "r²SCAN+rVV10", "program": "dft", "energy_above_hull_meV_per_atom": 38, "magnetic_order": "none"}, "notes_on_the_results": {"notes": ["By Löwdin's projections, Al's p orbital along the axis of Vzz holds 0.56 electrons, and the two across it 0.58 each on average. These counts move charge from anions to cations, so they compare only between sites with like neighbours, and to about 0.03 electron. In our tests an imbalance of under 0.2 electron followed the gradient poorly.", "Where the asymmetry is near 1, Vzz's sign and axis say little."]}, "run_times": {"this_property": ["r²SCAN+rVV10 single point with electric field gradients (10 atoms, 288 k-points): 17 s on 4 vCPUs (AMD EPYC).", "r²SCAN+rVV10 single point (10 atoms, 288 k-points): 25 s on 4 vCPUs (AMD EPYC).", "Together these used 2.8 vCPU-minutes."]}}